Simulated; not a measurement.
{"formula": "BaSbO(BO3)", "space_group": "Pnma", "property": "point defect", "of": {"defect": "V on Sb's site"}, "method": {"name": "r²SCAN supercell at one k-point, searched from several starting structures in PBEsol, corrected for its size, and set against HSE06's band edges", "program": "VASP 6.6.1, with our DFT code for the band edges and the permittivity, and pydefect 0.10.1 for the correction", "known_error": "Twenty-nine levels of Ti to Cu, nearly all in tetrahedral semiconductors, were 0.2 eV from measured ones on average, but both in gaps of over 3.5 eV were 0.8 too high; formation energies were 0.5 eV off for Schottky and Frenkel pairs, nearly all in halides, and a like calculation of neutral oxygen vacancies was 0.8 eV off."}, "notes": ["Charges from +2 to −4 were calculated, in a supercell of 56 atoms whose images lie 10.0 Å apart. There, at one mean-value k-point, away from Γ, VASP relaxed 34 defect structures with PBEsol, and then, with r²SCAN, the best at each charge that the defect held. A relaxation stops, often at its first step in the second functional, once it is predicted to gain under 4 meV more in the first or 8 meV in the second, and that gain is counted. One that runs out of steps may have up to 50 meV left. The size correction (after Kumagai and Oba) uses a static permittivity of 7 to over 200 by axis.", "The band edges are HSE06's, by our DFT code, 4.8 eV apart. Aligned by the mean electrostatic potential, HSE06's valence-band top lies 0.50 eV below r²SCAN's, and its conduction-band bottom 0.27 eV above r²SCAN's, whose gap is 4.06 eV with the supercell's settings. These values leave out spin–orbit coupling, which narrows the ground state's gap by 0.02 eV. Unless it is said below, a deep level stays put while those edges move, so its depth changes by that edge's shift.", "Only the nearest neighbours are listed, so longer bonds may be left out.", "The remaining notes are on the crystal's structure and ground state.", "The gap in r²SCAN is typically 20 to 30% too narrow, by our tests."], "caution": "Some of these results are doubtful; see the notes after them.", "structure": {"cell": {"a": 8.662, "b": 5.076, "c": 9.824}, "sites": [["Ba", "4c", 0.0063, 0.25, 0.1883], ["Sb", "4c", 0.1964, 0.25, 0.5523], ["B", "4c", 0.298, 0.25, 0.9511], ["O", "4c", 0.3036, 0.25, 0.0908], ["O", "4c", 0.4132, 0.25, 0.5802], ["O", "8d", 0.2061, 0.5101, 0.3856]], "relaxed_in": "r²SCAN", "starting_structure": "a guess, made by putting other elements into another crystal's structure, and relaxing or resizing it with learned potentials"}, "values": {"stable_charges": null, "transition_levels": null, "formation_energy_with_fermi_level_at_valence_band_top_eV": null, "formation_energy_with_fermi_level_in_mid_gap_eV": null}, "ground_state": {"method": "r²SCAN", "program": "our DFT code", "energy_above_hull_meV_per_atom": 0, "magnetic_order": "none"}, "notes_on_the_results": {"notes": ["The defect's levels aren't settled, since at a charge of −4 the whole cell rearranged. Started from the same rearrangement, the perfect supercell gains nothing that matters in PBEsol, so the rearrangement is the defect's own, and reaches too far for this cell.", "The study goes on without counting those runs of the defect, so none of the numbers below is settled. That leaves no calculated state at a charge of −4, though one there may be stable. It may lie far lower, so any formation energy below may be far too high, and any charge beyond those that were calculated is a guess. As the Fermi level rises through the gap, the defect's charge goes from +2 to +1, then 0, then −3. (+2/+1) lies 1.20 eV above the valence-band top and 3.63 eV below the conduction-band bottom. (+1/0) lies 2.87 eV above the valence-band top and 1.97 eV below the conduction-band bottom. (0/−3) lies 3.77 eV above the valence-band top and 1.06 eV below the conduction-band bottom. It takes more than one electron at once (negative U), and there the charge −1 lies 0.08 eV higher and −2 lies 0.27 eV higher.", "At a charge of +2, it has 5 O at 1.62 to 1.96 Å, where Sb had 3 O at 1.90 to 2.10 Å, and lies 0.4 Å off the site, and 2 O atoms have moved 0.9 Å towards the defect's site. At a charge of +1, with one unpaired electron and 90% of the atoms' spin on one V, it has 3 O at 1.65 to 1.96 Å, where Sb had 3 O at 1.90 to 2.10 Å, and lies 0.5 Å off the site, and 2 O atoms have moved 0.8 Å towards the defect's site. At a charge of 0, with two unpaired electrons and 94% of the atoms' spin on one V, it has 4 O at 1.72 to 2.01 Å, where Sb had 3 O at 1.90 to 2.10 Å, and lies 0.5 Å off the site. At a charge of −3, with three unpaired electrons and 94% of the atoms' spin on one V, it has 3 O at 1.86 to 2.00 Å, where Sb had 3 O at 1.90 to 2.10 Å, and lies 0.4 Å off the site, and 2 O atoms have moved 0.8 Å off their sites.", "Formation energy, not settled: 2.03 eV with the Fermi level in mid-gap (−1.59 eV at the valence-band top and −0.70 eV at the conduction-band bottom), under the conditions of growth that favour the defect most, with chemical potentials, counted from the elements at 0 K, of −4.08 eV for V and 0.00 eV for Sb, in equilibrium with elemental Sb, solid Sb₂O₃ from the Materials Project, solid BaB₄O₇ from the Materials Project and solid Ba₃V₂O₈ from the Materials Project. Where the energy is below zero, the defect would form until it had moved the Fermi level.", "At a charge of 0 the defect can capture a hole from the valence-band top, which frees 2.87 eV. Its luminescence isn't settled, since its levels aren't, so these numbers are only for information. The atoms then move, by 5.9 amu^½ Å in mass-weighted distance, and give 1.78 eV to phonons, so the emission peaks at 1.09 eV. Of that relaxation, 0.64 eV is the correction for the cell's size, mostly for the ions' polarisation beyond it. The motion and its forces are only those within the cell. By the forces that set off that motion, the phonons' mean energy is 54 meV, and so the Huang–Rhys factor is 33. That makes the band 0.73 eV wide at half its height in the cold, and 0.83 eV at 300 K. The two states' parabolas cross 0.17 eV up, which is the classical barrier to capture without light. Any error in HSE06's gap passes into these energies.", "At a charge of −4 at least one starting structure didn't settle, or rearranged the whole cell, and is left out. Where V has a partly filled d or f shell, its levels are less sure, since r²SCAN misplaces such a shell. The spin isn't settled, since with five unpaired electrons the charge of −3 lies only about 0.01 eV higher than with three.", "These further numbers aren't settled. A state at a charge of −4 isn't counted, since the whole cell rearranged. If it is counted, then by r²SCAN's own states, at +2, +1, 0, −1, −2, −3 and −4, (0/−4) lies 1.31 eV below the conduction-band bottom."]}, "run_times": {"this_property": ["Our DFT code, r²SCAN single point (28 atoms, 24 k-points): 21 s on 4 vCPUs (Intel Xeon).", "Our DFT code, HSE06 single point with band energies (28 atoms, 18 k-points, bands at 3 k-points): 99 s on 16 vCPUs (Intel Xeon).", "Our DFT code, r²SCAN single point with band energies (28 atoms, 54 k-points, bands at 4 k-points): 33 s on 4 vCPUs (Intel Xeon).", "Our DFT code, r²SCAN DFPT Γ-point phonons, permittivity and Born charges with their ground state (28 atoms, 24 k-points, further k-points of its own for the field's response): 96 s on 16 vCPUs (Intel Xeon).", "pydefect, finite-size charge corrections, 38 runs: 2 to 5 s each on 4 vCPUs, summing to 2.0 min.", "Its runs, timed or not, include those on the perfect crystal, and any on an element, but not those behind its hull of competing phases."]}}